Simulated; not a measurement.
{"formula": "Ba3MgSi2O8", "space_group": "P-3", "property": "surface energy and band edges", "of": {"face": "(0 0 0 1)", "terminations": ["2 Ba (out of 3 Ba), with 3 O at 0.17 Å beneath it as cut", "Ba (out of 3 Ba), with 3 O at 0.14 Å beneath it as cut"]}, "method": {"name": "r²SCAN on a slab", "program": "dft"}, "notes": ["The cut shares one plane's atoms unevenly between the two sides, and a face that ends in a whole plane can have very different values.", "The cut breaks 22.0 Ba–O (2.56 to 3.26 Å) bonds per nm², for the two new faces together.", "The slab's two sides differ, so its energy and stress are their means, and any pair of numbers is in the order of the terminations.", "The slab is bare and stoichiometric. A learned potential (PET-OMat) chose its cut.", "The remaining notes are on the crystal's structure and ground state.", "The gap in r²SCAN is typically 20 to 30% too narrow, by our tests."], "caution": "Some of these results are doubtful; see the notes after them.", "structure": {"cell": {"a": 9.727, "c": 7.284}, "sites": [["Ba", "1a", 0, 0, 0], ["Ba", "2d", "1/3", "2/3", 0.0085], ["Ba", "6g", 0.0021, 0.3341, 0.6811], ["Mg", "1b", 0, 0, 0.5], ["Mg", "2d", "1/3", "2/3", 0.5178], ["Si", "6g", 0.0093, 0.3379, 0.2427], ["O", "6g", 0.0013, 0.8254, 0.6756], ["O", "6g", 0.0514, 0.3572, 0.0275], ["O", "6g", 0.1562, 0.6656, 0.701], ["O", "6g", 0.1558, 0.4903, 0.3513]], "relaxed_in": "r²SCAN", "starting_structure": "a calculated one from the Materials Project", "slab": {"atoms": 126, "thickness_A": 21.9, "surface_cell": {"a": 9.73, "b": 9.73, "gamma": 120.0}}}, "values": {"mean_surface_energy_J_per_m2": null, "ionisation_energy_eV": null, "electron_affinity_eV": null}, "ground_state": {"method": "r²SCAN", "program": "dft", "energy_above_hull_meV_per_atom": 3, "magnetic_order": "none"}, "notes_on_the_results": {"notes": ["Those differ slightly, which adds to the error of any difference between the runs, and can by itself fail a check.", "As cut, the slab has an electric field inside, from a polar cut or from charge that passes between its sides, and it wasn't relaxed. Another termination of this face needn't have one. Such a field tilts a slab's levels, and makes its energy depend on its thickness. So its figures are unreliable, and none is given as a value."], "on_the_method": {"known_error": "None applies, since it gives no value."}}, "run_times": {"this_property": ["The learned potential PET-OMat, first guess at the structure, which DFT may not use (42 atoms): 12 s on 4 vCPUs (Intel Xeon).", "The learned potential PET-OMat, screening and relaxations of candidate slabs, 6 runs: from 2.3 min (at most 128 atoms, 1 face) to 12 min (at most 200 atoms, 4 faces) on 16 vCPUs (AMD EPYC), summing to 34 min.", "r²SCAN relaxation in a fixed cell, 2 runs (6 k-points, cell with vacuum): 36 s (84 atoms, 6 steps) and 71 s (126 atoms, 7 steps) on 16 vCPUs (Intel Xeon).", "r²SCAN single point, 16 runs: from 13 s (42 atoms, 3×3×3 k-mesh) to 16 min (126 atoms, 30 k-points, cell with vacuum) on 16 vCPUs (Intel Xeon), summing to 57 min.", "r²SCAN single point (42 atoms, 24 k-points): 44 s on 4 vCPUs (Intel Xeon).", "r²SCAN single point with band energies (126 atoms, 9 k-points, bands at 17 k-points, cell with vacuum): 4.0 min on 16 vCPUs (Intel Xeon).", "r²SCAN single point with band energies, 2 runs (42 atoms, bands at 1 k-point): 25 s (9 k-points) and 28 s (12 k-points) on 4 vCPUs (Intel Xeon).", "r²SCAN single point (210 atoms, 4 k-points, cell with vacuum): 31 min on 16 vCPUs (Intel Xeon).", "r²SCAN single point (210 atoms, 25 k-points, cell with vacuum): 4.6 h on 32 vCPUs (Intel Xeon).", "HSE06 single point (42 atoms, 9 k-points): 22 s on 16 vCPUs (AMD EPYC).", "Together these used 183 vCPU-hours.", "These runs were for 5 cuts of its faces together."]}}